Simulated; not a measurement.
{"formula": "HoB2", "space_group": "P6/mmm", "property": "relaxed structure and ground state", "method": {"name": "MS2", "program": "VASP 6.6.1", "in_general": "The crystal is relaxed with density functional theory in VASP, a plane-wave PAW code, using MS2, a meta-GGA functional, with spin. DFT starts from a learned potential's guess (PET-MAD or PET-OMat) where that lies near the starting structure, and from the starting structure too where the guess goes far. A few collinear magnetic orders are tried wherever a moment survives, and the relaxation keeps the starting symmetry unless such an order lowers it. All this is at 0 K, for perfectly ordered crystals, without zero-point energy, spin–orbit coupling, a Hubbard U or long-range dispersion forces. VASP gives the energies, forces and stresses, and our own optimiser moves the atoms and the cell, with the stress corrected for the finite cutoff. In our tests, runs on one structure settled in states up to 0.17 eV per atom apart, and volumes were up to 8% too small.", "caveats": ["Holding 4f in the core can leave false steps in formation energy against La and Lu, which keep it in the valence. We haven't measured them in MS2. A frozen 4f shell overstates the lanthanides' contraction. In our r²SCAN tests against measured cells, insulators' volumes were typically 2% too large with Pr or Nd and 1 to 2% too small with Dy to Tm, against 0.5% too large with Y, La or Lu.", "Our PAW files hold the 4f electrons of Ho in the core, as those of a trivalent ion, so its 4f moments and levels are left out unless a method treats that shell by name."]}, "notes": ["Ho is calculated as trivalent, with its 4f electrons held in the core, so their moment and levels are left out.", "Holding 4f in the core can leave false steps in formation energy against La and Lu, which keep it in the valence. We haven't measured them in MS2. A frozen 4f shell overstates the lanthanides' contraction. In our r²SCAN tests against measured cells, insulators' volumes were typically 2% too large with Pr or Nd and 1 to 2% too small with Dy to Tm, against 0.5% too large with Y, La or Lu."], "structure": {"cell": {"a": 3.245, "c": 3.823}, "sites": [["Ho", "1a", 0, 0, 0], ["B", "2d", "1/3", "2/3", 0.5]], "relaxed_in": "MS2", "starting_structure": "a measured one from the Crystallography Open Database", "before_relaxation": {"space_group": "P6/mmm", "cell": {"a": 3.281, "c": 3.813}, "sites": [["Ho", "1a", 0, 0, 0], ["B", "2d", "1/3", "2/3", 0.5]]}}, "values": {"volume_Å3_per_atom": 11.62, "density_g_per_cm3": 8.88, "formation_energy_eV_per_atom": -0.615, "band_gap_eV": 0.0, "magnetic_order_without_4f_moments": "none"}, "measured": ["Measured at an unlisted temperature: a = 3.281 Å and c = 3.813 Å (Institute of Physics, Conference Series 37, 255, 1978; COD 1510717). The relaxed volume is 1.9% smaller."], "notes_on_the_results": {"notes": ["Relaxed HoB₂: space group P6/mmm, 3 atoms in the primitive cell, 11.62 Å³ per atom, 8.88 g/cm³", "Neighbours: Ho has 12 B at 2.68 Å and 6 Ho at 3.25 Å. B has 3 B at 1.87 Å and 6 Ho at 2.68 Å.", "Formation energy: −0.615 eV per atom, from hcp Ho (space group P6_3/mmc) and α-rhombohedral B (space group R-3m).", "Magnetism: no moments. No lower state came from starting with parallel spins. Ho's 4f moment is left out, since its 4f electrons are held in the core.", "Band gap (MS2): none, so it is a metal. The density of states at the Fermi level, averaged over about 0.1 eV, is 0.32 per eV per atom."]}, "run_times": {"this_calculation": ["VASP, MS2 single point, 3 runs (3 atoms, light settings): from 17 s (180 k-points, spin-polarised) to 28 s (900 k-points, spin-polarised) on 4 vCPUs, summing to 62 s.", "The learned potential PET-OMat, finite-difference Hessian to precondition DFT's relaxation, 2 runs (3 atoms): 8 to 9 s each on 4 vCPUs (Intel Xeon).", "VASP, MS2 relaxation, 2 runs (3 atoms, 3 steps): 39 s (648 k-points) and 1.8 min (3,584 k-points) on 4 vCPUs.", "VASP, MS2 single point with band energies (3 atoms, 1,440 k-points, bands at 248 k-points): 41 s on 4 vCPUs (Intel Xeon).", "Together these used 18 vCPU-minutes."]}}